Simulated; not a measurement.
{"formula": "LiTl3Co2Cl8", "space_group": "P-3m1", "property": "relaxed structure and formation energy", "method": {"name": "r²SCAN+U+rVV10 (U = 2.3 eV on Co)", "program": "our DFT code", "known_error": "On oxides and halides with a U in our tests, it missed measured formation enthalpies by 0.03 eV per atom and volumes by 2% on average. Its competing phases and elements may have used any of our builds. Put on one zero, their energies agreed within 0.13 meV per atom in nine of ten, but about one magnetic run in fifty ended in another state."}, "notes": ["A learned potential took the relaxation's first steps, and DFT finished it. No distortion of lower symmetry was looked for, except any that an order of spins or orbitals brings, so the crystal may be unstable against one.", "The values with spin–orbit coupling rest on a further run, with no atom moved and the spins started along c. All the others leave it out. In our tests on six compounds, our DFT code and VASP differed by 0.01 eV per atom on average in the coupling's effect on the formation energy.", "The hull is built from a list of measured and predicted phases of these elements, in the same method. Most of those were relaxed by a learned potential and then loosely by DFT, which in a few left the potential's cell as it was.", "The energies of the metals with a U, and of O₂, F₂ and Cl₂, each have a shift that is fitted to measured formation enthalpies.", "A label such as Tl1 counts that element's sites, in the structure's order.", "The formation energy is relative to bcc Li, hcp Tl, Co's fitted energy and Cl₂'s fitted energy.", "Our list of phases has no other structure of this formula, so none was compared.", "Its gap is called direct or indirect in the zone of the magnetic cell, which is twice as large as the crystal's primitive cell and folds its bands.", "In our tests on five chlorides and bromides, the gap in r²SCAN with a U was up to 1.5 eV too narrow.", "r²SCAN+U+rVV10 can choose the wrong magnetic order, or give one to a crystal that really has none."], "caution": "Some of these results are doubtful; see the notes after them.", "values": {"formation_energy_eV_per_atom": -1.212, "energy_above_hull_meV_per_atom": 47, "band_gap_eV": 3.31, "gap_is_direct": false, "least_direct_gap_eV": 3.38, "density_g_per_cm3": 4.62, "volume_Å3_per_atom": 26.21, "magnetic_order": "antiferromagnetic", "kind_of_order_is_decided_in_this_method": true, "net_moment_μB_per_formula_unit": 0.0, "formation_energy_with_spin_orbit_eV_per_atom": -1.17, "band_gap_with_spin_orbit_eV": 3.26, "dimensions_of_bonding": 3, "is_polar": false, "nearest_neighbours_Å": {"Co–Cl": 2.23, "Li–Cl": 2.53, "Tl–Cl": 2.96}, "neighbours": {"Li": "6 Cl at 2.53 Å [LiCl₆ octahedron, angles 83 to 97°]", "Tl1": "12 Cl (6 at 3.38 and 6 at 4.02 Å)", "Tl2": "10 Cl (1 at 2.96, 3 at 3.40 and 6 at 3.52 Å)", "Co": "4 Cl (1 at 2.23 and 3 at 2.27 Å) [CoCl₄ tetrahedron, angles 104 to 114°]", "Cl1": "1 Co at 2.23 Å and 4 Tl (1 at 2.96 and 3 at 4.02 Å)", "Cl2": "1 Co at 2.27 Å, 1 Li at 2.53 Å and 4 Tl (1 at 3.38, 1 at 3.40 and 2 at 3.52 Å)"}, "shortest_distances_of_other_pairs_Å": {"Tl–Co": 3.62}, "lowest_mixture_of_other_formulas": [{"formula": "TlCoCl3", "space_group": "Pnma", "share_of_atoms": 0.714, "formation_energy_eV_per_atom": -1.117, "structure_is_by_analogy": true}, {"formula": "LiCl", "space_group": "Fm-3m", "share_of_atoms": 0.143, "formation_energy_eV_per_atom": -2.07, "structure_is_from": "the Materials Project"}, {"formula": "TlCl", "space_group": "Pm-3m", "share_of_atoms": 0.143, "formation_energy_eV_per_atom": -1.158, "structure_is_from": "the Materials Project"}], "energy_above_that_mixture_meV_per_atom": 47}, "structure": {"cell": {"a": 6.938, "c": 8.803}, "sites": [["Li", "1a", 0, 0, 0], ["Tl", "1b", 0, 0, 0.5], ["Tl", "2d", "1/3", "2/3", 0.121], ["Co", "2d", "1/3", "2/3", 0.71], ["Cl", "2d", "1/3", "2/3", 0.457], ["Cl", "6i", 0.1611, 0.8389, 0.8152]], "relaxed_in": "r²SCAN+U+rVV10 (U = 2.3 eV on Co)", "before_relaxation": {"source": "a calculated one from the Alexandria database", "space_group": "P-3m1", "cell": {"a": 7.121, "c": 8.923}, "sites": [["Li", "1a", 0, 0, 0], ["Tl", "1b", 0, 0, 0.5], ["Tl", "2d", "1/3", "2/3", 0.1355], ["Co", "2d", "1/3", "2/3", 0.7209], ["Cl", "2d", "1/3", "2/3", 0.473], ["Cl", "6i", 0.1636, 0.8364, 0.8169]]}}, "notes_on_the_results": {"notes": ["Through its 6 Cl, Li shares faces with 8 Tl, and corners with 6 Co. Through its 12 Cl, Tl1 shares faces with 2 Li and 6 Tl, edges with 6 Tl and 6 Co, and corners with 6 Tl. Through its 10 Cl, Tl2 shares faces with 3 Li, 6 Tl and 1 Co, edges with 3 Co, and corners with 9 Tl and 1 Co. Through its 4 Cl, Co shares a face with 1 Tl, edges with 6 Tl, and corners with 3 Li and 1 Tl.", "Occupations of the d shells' natural orbitals, out of 1 for each spin, with U = 2.3 eV on Co: Co, majority 1.00 × 4, 0.99 and minority 0.99 × 2, 0.12, 0.11 × 2.", "The electrons with a U may settle in several states, and this is the lowest that a search found in this cell."]}, "run_times": {"relaxation_and_ground_state": ["The learned potential PET-OMat, first guess at the structure, which DFT may not use (14 atoms): 9 s on 4 vCPUs (Intel Xeon).", "Our DFT code, r²SCAN+U+rVV10 single point, 7 runs (14 atoms): from 12 s (36 k-points, light settings) to 23 s (36 k-points, spin-polarised) on 4 vCPUs (Intel Xeon), summing to 2.1 min.", "Our DFT code, r²SCAN+U+rVV10 single point, 8 runs (28 atoms, spin-polarised, light settings): from 10 s (8 k-points) to 24 s (24 k-points) on 16 vCPUs, summing to 2.1 min.", "Our DFT code, r²SCAN+U+rVV10 search for the lowest filling of the orbitals, 2 runs (spin-polarised, light settings): 48 s (28 atoms, 4 k-points) and 1.7 min (14 atoms, 9 k-points) on 4 vCPUs (Intel Xeon).", "Our DFT code, r²SCAN+U+rVV10 relaxation, 4 runs (spin-polarised): from 12 s (14 atoms, 135 k-points, 2 steps) to 82 s (28 atoms, 72 k-points, 2 steps) on 16 vCPUs (Intel Xeon), summing to 2.2 min.", "Our DFT code, r²SCAN+U+rVV10 single point with band energies, 4 runs (28 atoms, spin-polarised): from 22 s (12 k-points, bands at 14 k-points) to 1.8 min (72 k-points, bands at 60 k-points) on 16 vCPUs (Intel Xeon), summing to 4.5 min.", "Our DFT code, r²SCAN+U+rVV10+SOC single point with band energies (28 atoms, 12 k-points, bands at 14 k-points): 53 s on 16 vCPUs (Intel Xeon).", "Together these used 2.9 vCPU-hours."]}}